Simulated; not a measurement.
{"series": "AlN with 12 X on cation sites and 6 V on cation sites, in a cell of 48 formula units, stress-free", "what_changes": "the element X", "about": "These values are gathered from the members' own records, and the series may have further members that aren't given here. A pair of members is compared in the methods that have both. The methods disagree on it if two put it in opposite orders, each by more than any stated margin, and it's otherwise too close to tell if one is within that margin. Signs are counted likewise. A percentage is null where the mean size is within the margin. Agreement between methods doesn't show that they're right.", "quantities": [{"quantity": "the rock salt phase's energy over the wurtzite phase's, in meV per formula unit", "methods_and_checks": ["DFT, from structures that the learned potential PET-MAD proposed. Each semilocal functional has its own relaxations, and any other method is a single point on those of r²SCAN+rVV10. Rock salt's cations are always quasi-random. The nearest checks against measurements follow, for r²SCAN+rVV10. The dopant's share past which rock salt is lower than wurtzite, against where it first appears in films: 33% off on 4 values (mark 25%). This missed our marks. It's 49% against 35 to 40% in AlScN, 37% against 58% in ZnMgO, and 19% against 30% in AlCrN."], "members": [{"member": "Mg", "r²SCAN+rVV10": 119.9, "r²SCAN": 162.7, "PBEsol": 51.3, "LDA": 25.2, "HSE06": 141.9}, {"member": "Ca", "note": "No value, as the wurtzite phase had 1 of its 24 columns turn over."}, {"member": "Zn", "r²SCAN+rVV10": 333.3, "r²SCAN": 378.4, "PBEsol": 265.1, "LDA": 254.6, "HSE06": 356.4}], "agreement": {"margin": 2.0, "all methods": {"on_each_member's_sign": {"agree": 2, "disagree": 0}, "on_each_pair's_order": {"agree": 1, "disagree": 0}}, "r²SCAN against r²SCAN+rVV10": {"on_each_member's_sign": {"agree": 2, "disagree": 0}, "on_each_pair's_order": {"agree": 1, "disagree": 0}, "mean_difference": 43.9, "mean_absolute_difference_as_percent_of_the_mean_size": 19.4, "mean_absolute_difference_in_changes_between_members_as_percent_of_their_mean_size": 1.1}, "PBEsol against r²SCAN+rVV10": {"on_each_member's_sign": {"agree": 2, "disagree": 0}, "on_each_pair's_order": {"agree": 1, "disagree": 0}, "mean_difference": -68.4, "mean_absolute_difference_as_percent_of_the_mean_size": 30.2, "mean_absolute_difference_in_changes_between_members_as_percent_of_their_mean_size": 0.2}, "LDA against r²SCAN+rVV10": {"on_each_member's_sign": {"agree": 2, "disagree": 0}, "on_each_pair's_order": {"agree": 1, "disagree": 0}, "mean_difference": -86.7, "mean_absolute_difference_as_percent_of_the_mean_size": 38.3, "mean_absolute_difference_in_changes_between_members_as_percent_of_their_mean_size": 7.5}, "HSE06 against r²SCAN+rVV10": {"on_each_member's_sign": {"agree": 2, "disagree": 0}, "on_each_pair's_order": {"agree": 1, "disagree": 0}, "mean_difference": 22.5, "mean_absolute_difference_as_percent_of_the_mean_size": 10.0, "mean_absolute_difference_in_changes_between_members_as_percent_of_their_mean_size": 0.5}}}, {"quantity": "the wurtzite phase's gap, in eV", "methods_and_checks": ["DFT, from structures that the learned potential PET-MAD proposed. Each semilocal functional has its own relaxations, and any other method is a single point on those of r²SCAN+rVV10. The gap counts a defect's level. The nearest checks against measurements follow. The HSE06 gap, against AlScN, AlBN, AlYN and ZnMgO films: 12% off on 13 values (mark 10%); the changes are 39% off; 7 of 8 go the right way. This missed our marks."], "members": [{"member": "Mg", "r²SCAN+rVV10": 0.53, "r²SCAN": 0.54, "PBEsol": 0.42, "LDA": 0.4, "HSE06": 1.39}, {"member": "Ca", "note": "No value, as the wurtzite phase had 1 of its 24 columns turn over."}, {"member": "Zn", "r²SCAN+rVV10": 0.16, "r²SCAN": 0.18, "PBEsol": 0.12, "LDA": 0.1, "HSE06": 0.93}], "agreement": {"margin": 0.03, "all methods": {"on_each_member's_sign": {"agree": 2, "disagree": 0}, "on_each_pair's_order": {"agree": 1, "disagree": 0}}, "r²SCAN against r²SCAN+rVV10": {"on_each_member's_sign": {"agree": 2, "disagree": 0}, "on_each_pair's_order": {"agree": 1, "disagree": 0}, "mean_difference": 0.015, "mean_absolute_difference_as_percent_of_the_mean_size": 4.3, "mean_absolute_difference_in_changes_between_members_as_percent_of_their_mean_size": 2.7}, "PBEsol against r²SCAN+rVV10": {"on_each_member's_sign": {"agree": 2, "disagree": 0}, "on_each_pair's_order": {"agree": 1, "disagree": 0}, "mean_difference": -0.075, "mean_absolute_difference_as_percent_of_the_mean_size": 21.7, "mean_absolute_difference_in_changes_between_members_as_percent_of_their_mean_size": 18.9}, "LDA against r²SCAN+rVV10": {"on_each_member's_sign": {"agree": 2, "disagree": 0}, "on_each_pair's_order": {"agree": 1, "disagree": 0}, "mean_difference": -0.095, "mean_absolute_difference_as_percent_of_the_mean_size": 27.5, "mean_absolute_difference_in_changes_between_members_as_percent_of_their_mean_size": 18.9}, "HSE06 against r²SCAN+rVV10": {"on_each_member's_sign": {"agree": 2, "disagree": 0}, "on_each_pair's_order": {"agree": 1, "disagree": 0}, "mean_difference": 0.815, "mean_absolute_difference_as_percent_of_the_mean_size": 236.2, "mean_absolute_difference_in_changes_between_members_as_percent_of_their_mean_size": 24.3}}}, {"quantity": "the barrier to uniform reversal by the layered hexagonal structure, in meV per formula unit", "methods_and_checks": ["DFT, from structures that the learned potential PET-MAD proposed. Each semilocal functional has its own relaxations, and any other method is a single point on those of r²SCAN+rVV10. A barrier is its top over the starting state, so it leaves out the larger climb from any lower structure on the way. Barriers have no measured values. The nearest checks against measurements follow, for r²SCAN+rVV10. The steepest slope of a uniform reversal's energy against its polarisation, in stress-free cells, against alloy films' coercive fields: 4.0 times as large on 9 values (mark 50%). This missed our marks. In clamped AlScN it's 6 times. Films switch by nuclei and moving walls. That slope's relative changes, against those of coercive fields: the changes are 39% off; 12 of 14 go the right way. This met our marks."], "members": [{"member": "Mg", "r²SCAN+rVV10": 79.2, "r²SCAN": 88.0, "PBEsol": 59.7, "LDA": 52.6, "HSE06": 88.6}, {"member": "Ca", "note": "No value, as the wurtzite phase had 1 of its 24 columns turn over."}, {"member": "Zn", "r²SCAN+rVV10": 182.2, "r²SCAN": 193.1, "PBEsol": 153.2, "LDA": 149.5, "HSE06": 190.6}], "agreement": {"margin": 2.0, "all methods": {"on_each_member's_sign": {"agree": 2, "disagree": 0}, "on_each_pair's_order": {"agree": 1, "disagree": 0}}, "r²SCAN against r²SCAN+rVV10": {"on_each_member's_sign": {"agree": 2, "disagree": 0}, "on_each_pair's_order": {"agree": 1, "disagree": 0}, "mean_difference": 9.85, "mean_absolute_difference_as_percent_of_the_mean_size": 7.5, "mean_absolute_difference_in_changes_between_members_as_percent_of_their_mean_size": 2.0}, "PBEsol against r²SCAN+rVV10": {"on_each_member's_sign": {"agree": 2, "disagree": 0}, "on_each_pair's_order": {"agree": 1, "disagree": 0}, "mean_difference": -24.2, "mean_absolute_difference_as_percent_of_the_mean_size": 18.6, "mean_absolute_difference_in_changes_between_members_as_percent_of_their_mean_size": 9.2}, "LDA against r²SCAN+rVV10": {"on_each_member's_sign": {"agree": 2, "disagree": 0}, "on_each_pair's_order": {"agree": 1, "disagree": 0}, "mean_difference": -29.6, "mean_absolute_difference_as_percent_of_the_mean_size": 22.7, "mean_absolute_difference_in_changes_between_members_as_percent_of_their_mean_size": 5.9}, "HSE06 against r²SCAN+rVV10": {"on_each_member's_sign": {"agree": 2, "disagree": 0}, "on_each_pair's_order": {"agree": 1, "disagree": 0}, "mean_difference": 8.9, "mean_absolute_difference_as_percent_of_the_mean_size": 6.8, "mean_absolute_difference_in_changes_between_members_as_percent_of_their_mean_size": 1.0}}}, {"quantity": "the barrier on the lowest free path found, in meV per formula unit", "methods_and_checks": ["DFT, from structures that the learned potential PET-MAD proposed. Each semilocal functional has its own relaxations, and any other method is a single point on those of r²SCAN+rVV10. A barrier is its top over the starting state, so it leaves out the larger climb from any lower structure on the way. On a free path the rows of atoms needn't reverse in step, so its barrier depends on the cell's size. The main method is r²SCAN+rVV10. The other methods have only the saddle that is highest in the main one. Barriers have no measured values. The nearest checks against measurements follow, for r²SCAN+rVV10. The steepest slope of a uniform reversal's energy against its polarisation, in stress-free cells, against alloy films' coercive fields: 4.0 times as large on 9 values (mark 50%). This missed our marks. In clamped AlScN it's 6 times. Films switch by nuclei and moving walls. That slope's relative changes, against those of coercive fields: the changes are 39% off; 12 of 14 go the right way. This met our marks."], "members": [{"member": "Mg", "r²SCAN+rVV10": 67.6, "r²SCAN": 64.6, "PBEsol": 65.2, "HSE06": 65.2}, {"member": "Ca", "note": "No value, as the wurtzite phase had 1 of its 24 columns turn over."}, {"member": "Zn", "r²SCAN+rVV10": 68.9, "r²SCAN": 65.7, "PBEsol": 65.2, "LDA": 68.8, "HSE06": 64.8}]}, {"quantity": "the polarisation that reverses by the layered hexagonal structure, in μC/cm²", "methods_and_checks": ["DFT, from structures that the learned potential PET-MAD proposed. Each semilocal functional has its own relaxations, and any other method is a single point on those of r²SCAN+rVV10. The nearest checks against measurements follow, for r²SCAN+rVV10. The polarisation, against the remanent one of AlScN, AlBN, AlYN, AlGdN, GaScN and ZnMgO films: 7% off on 15 values (mark 10%); the changes are 37% off; 6 of 6 go the right way. This met our marks."], "members": [{"member": "Mg", "r²SCAN+rVV10": 127.9, "r²SCAN": 127.8, "PBEsol": 126.5, "LDA": 128.1}, {"member": "Ca", "note": "No value, as the wurtzite phase had 1 of its 24 columns turn over."}, {"member": "Zn", "r²SCAN+rVV10": 133.2, "r²SCAN": 132.8}], "agreement": {"margin": 0.3, "all methods": {"on_each_member's_sign": {"agree": 2, "disagree": 0}, "on_each_pair's_order": {"agree": 1, "disagree": 0}}, "r²SCAN against r²SCAN+rVV10": {"on_each_member's_sign": {"agree": 2, "disagree": 0}, "on_each_pair's_order": {"agree": 1, "disagree": 0}, "mean_difference": -0.25, "mean_absolute_difference_as_percent_of_the_mean_size": 0.2, "mean_absolute_difference_in_changes_between_members_as_percent_of_their_mean_size": 5.7}}}]}